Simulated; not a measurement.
{"formula": "YPdSi", "space_group": "Pmmn", "property": "orbital make-up of the electronic states", "method": {"name": "r²SCAN, with Löwdin's projections of the states", "program": "our DFT code", "known_error": "In our tests on 61 crystals, our DFT code and VASP agreed within 0.05 eV on a centre and 1 point on a share nine times in ten, but another choice of orbitals often changes a share by 10 to 60% of itself, and typically moves a centre by 0.1 eV, or by 0.3 for an early metal's d and 0.7 for a metal's p."}, "notes": ["Our DFT code projects the states on free atoms' orbitals, made orthogonal by Löwdin's method, and our own script averages over energy, so counts and shares are approximate.", "A shell's centre is the mean energy of the middle 80% of its filled states, over all its element's atoms, and its marks are the means around their 10% and 90% points. Its count includes its share of the bonds, so a formally empty shell has one too.", "Energies are from the Fermi level, and states are counted down to −12 eV, or −17 for Y 4d and Si 3p. A shell may have gaps between its marks, so its centre is a mean and needn't be a level. Weight in a distant band can pull a mark far out, and the centre too.", "Densities of states are of both spins, and are converged to about 5%, except beside narrow peaks and in dips. Those at the Fermi level are averaged over about 0.1 eV, so beside a steep edge they take in its tail.", "The rest of the states lies in shells that aren't named, such as most elements' outer s, or in no orbital, as between the atoms. Most metals' empty p shells aren't projected on, so their neighbours' counts and shares take in part of that weight.", "The d shell of Y is wide enough to take in part of the neighbours' states, so its weight in the filled states and at the Fermi level can be too high."], "structure": {"origin_choice": 2, "cell": {"a": 4.322, "b": 13.996, "c": 7.437}, "sites": [["Y", "2a", 0.25, 0.25, 0.1995], ["Y", "2b", 0.25, 0.75, 0.2081], ["Y", "4e", 0.25, 0.002, 0.2891], ["Pd", "4e", 0.25, 0.1419, 0.5762], ["Pd", "4e", 0.25, 0.5947, 0.9186], ["Si", "4e", 0.25, 0.1036, 0.9077], ["Si", "4e", 0.25, 0.6576, 0.5904]], "relaxed_in": "r²SCAN", "starting_structure": "a calculated one from the Materials Project"}, "values": {"filled_shells": {"Y 4d": {"electrons_per_atom": 2.1, "centre_eV": -2.75, "lower_mark_eV": -7.0, "upper_mark_eV": -0.5}, "Pd 4d": {"electrons_per_atom": 9.2, "centre_eV": -3.76, "lower_mark_eV": -4.9, "upper_mark_eV": -2.2}, "Si 3p": {"electrons_per_atom": 3.1, "centre_eV": -2.98, "lower_mark_eV": -5.2, "upper_mark_eV": -0.7}}, "states_at_the_fermi_level_per_eV_per_atom": 0.29, "mean_states_per_eV_per_atom_in_ranges_from_the_fermi_level": {"−1.5 to 0 eV": 0.51, "−0.3 to 0 eV": 0.34, "0 to 0.3 eV": 0.32, "0 to 1.5 eV": 0.49}, "shares_at_the_fermi_level_percent": {"Y 4d": 40, "Si 3p": 32, "Pd 4d": 18, "the rest": 10}, "states_at_the_fermi_level_per_eV_per_atom_of_its_element": {"Y 4d": 0.36, "Pd 4d": 0.16, "Si 3p": 0.28}}, "ground_state": {"method": "r²SCAN", "program": "our DFT code", "energy_above_hull_meV_per_atom": 0, "magnetic_order": "none"}, "notes_on_the_results": {"notes": ["Within 1.5 eV of the Fermi level the density of states, per eV and atom and averaged over about 0.1 eV, is highest (0.87) at the lower end of that range. Within 1.5 eV of the Fermi level it is lowest (0.29) at +0.10 eV."]}, "run_times": {"this_property": ["Our DFT code, r²SCAN single point with density of states (24 atoms, 120 k-points, 675-point k-mesh for the density of states): 84 s on 16 vCPUs (Intel Xeon)."]}}